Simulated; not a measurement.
{"formula": "Pr2MgGe2", "space_group": "P4/mbm", "property": "electric field gradients and quadrupole couplings", "method": {"name": "r²SCAN", "program": "our DFT code", "known_error": "In our tests on 74 crystals, 83 quadrupole couplings of various elements lay typically 10% from the measured ones, and within 25% four times in five, though small ones can be far off."}, "notes": ["The gradients are for atoms at rest. Vzz is the tensor's principal value of largest size. A coupling is the size of eQVzz/h, for the isotope's tabulated quadrupole moment Q (Stone, IAEA, INDC(NDS)-0833, 2021).", "In our tests on five metals of lanthanides with 4f in the core, each relaxed in both codes, our DFT code's and VASP's gradients at atoms other than the lanthanide and Pt differed by up to a quarter, and small ones and their asymmetries by more.", "Any hyperfine field from the 4f moments of Pr is left out.", "The remaining notes are on the crystal's structure and ground state.", "Pr is calculated as trivalent, with its 4f electrons held in the core, so their moment and levels are left out. Its PAW file is pslibrary's, regenerated with an added f projector that was set by agreement with VASP."], "caution": "Some of these results are doubtful; see the notes after them.", "structure": {"cell": {"a": 7.517, "c": 4.433}, "sites": [["Pr", "4g", 0.1793, 0.6793, 0], ["Mg", "2b", 0, 0, 0.5], ["Ge", "4h", 0.3809, 0.8809, 0.5]], "relaxed_in": "r²SCAN", "starting_structure": "a measured one from the Crystallography Open Database"}, "values": {"sites": {"Pr": {"Vzz_1e21_V_per_m2": null}, "Mg": {"Vzz_1e21_V_per_m2": -0.33, "asymmetry": 0.0, "Vzz_axis": "along c", "isotope": "25Mg", "quadrupole_coupling_size_MHz": 1.59, "highest_NQR_line_MHz": 0.476}, "Ge": {"Vzz_1e21_V_per_m2": -8.92, "asymmetry": 0.93, "isotope": "73Ge", "quadrupole_coupling_size_MHz": 42.3, "highest_NQR_line_MHz": 6.52}}}, "ground_state": {"method": "r²SCAN", "program": "our DFT code", "energy_above_hull_meV_per_atom": 0, "magnetic_order_without_4f_moments": "none"}, "notes_on_the_results": {"notes": ["In 10²¹ V/m², Vzz comes out as +6.83 (asymmetry 0.64) at Pr. That isn't given as a value, since the 4f electrons are frozen as a round shell, which leaves out their own gradient.", "At Ge, a coarser mesh of k-points may change the gradient by up to a quarter, or by 0.04 × 10²¹ V/m² where it is small.", "Where the asymmetry is near 1, Vzz's sign and axis say little."]}, "run_times": {"this_property": ["Our DFT code, r²SCAN single point with electric field gradients (10 atoms, 1,536 k-points): 17 s on 16 vCPUs (AMD EPYC).", "Our DFT code, r²SCAN single point with electric field gradients (10 atoms, 720 k-points): 29 s on 4 vCPUs (AMD EPYC).", "Together these used 6.5 vCPU-minutes."]}}